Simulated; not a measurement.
{"formula": "C24H22N8O8Zn", "space_group": "P-1", "property": "Bader charges", "method": {"name": "r²SCAN+rVV10, with Bader's analysis of the density", "program": "our DFT code", "known_error": "In our tests on over 100 crystals, our DFT code's and VASP's mean charges of an element differed by 0.01 e in the median, and by about 0.3 e at most, in perchlorates, where our DFT code's match a calculation with all the electrons."}, "notes": ["Sites are numbered by element in the order of the structure's list, and are given only where an element's atoms differ by 0.05 e or more.", "A Bader charge is not an oxidation state: in a salt it's usually smaller, and in an alloy it also counts how the atoms share the space.", "Our own script averages the atoms' charges, and gives any maximum of the density on a bond between two like atoms of a non-metal or metalloid to those atoms.", "The remaining notes are on the crystal's structure and ground state.", "In a crystal of molecules, the gap in r²SCAN+rVV10 was typically 35 to 45% narrower than by G₀W₀ in our tests."], "structure": {"cell": {"a": 7.269, "b": 8.647, "c": 9.72, "alpha": 96.5, "beta": 103.41, "gamma": 93.52}, "sites": [["Zn", "1a", 0, 0, 0], ["C", "2i", 0.0657, 0.8746, 0.2828], ["C", "2i", 0.1003, 0.6956, 0.0992], ["C", "2i", 0.1172, 0.7718, 0.3812], ["C", "2i", 0.1539, 0.5858, 0.1898], ["C", "2i", 0.1635, 0.6233, 0.3351], ["C", "2i", 0.2222, 0.511, 0.4332], ["C", "2i", 0.3066, 0.4162, 0.6373], ["C", "2i", 0.3141, 0.304, 0.5214], ["C", "2i", 0.3535, 0.3854, 0.7781], ["C", "2i", 0.3693, 0.1558, 0.5457], ["C", "2i", 0.408, 0.2376, 0.8001], ["C", "2i", 0.4159, 0.1249, 0.6858], ["O", "2i", 0.131, 0.7987, 0.7398], ["O", "2i", 0.1952, 0.1738, 0.1385], ["O", "2i", 0.263, 0.9398, 0.9428], ["O", "2i", 0.4227, 0.7749, 0.8443], ["N", "2i", 0.0578, 0.8383, 0.1439], ["N", "2i", 0.2466, 0.5453, 0.577], ["N", "2i", 0.2612, 0.3665, 0.3958], ["N", "2i", 0.2728, 0.8381, 0.8421], ["H", "2i", 0.0294, 0.9908, 0.3146], ["H", "2i", 0.0911, 0.6698, -0.014], ["H", "2i", 0.1207, 0.8089, 0.4921], ["H", "2i", 0.1917, 0.4734, 0.1492], ["H", "2i", 0.2062, 0.2392, 0.2314], ["H", "2i", 0.2197, 0.6462, 0.6319], ["H", "2i", 0.3239, 0.1699, 0.1264], ["H", "2i", 0.3492, 0.4731, 0.866], ["H", "2i", 0.3755, 0.0693, 0.4576], ["H", "2i", 0.4471, 0.2075, 0.9076], ["H", "2i", 0.4625, 0.0118, 0.7091]], "relaxed_in": "r²SCAN+rVV10", "starting_structure": "a measured one from the Crystallography Open Database"}, "values": {"mean_charges_e": {"Zn": 1.4, "C": 0.24, "O": -0.75, "N": -0.76, "H": 0.22}, "charges_of_unlike_sites_e": {"C1": 0.54, "C2": 0.54, "C3": -0.01, "C4": 0.0, "C5": 0.01, "C6": 1.08, "C7": 0.41, "C8": 0.45, "C9": 0.0, "C10": -0.03, "C11": -0.03, "C12": -0.04, "O1": -0.58, "O2": -1.27, "O3": -0.59, "O4": -0.57, "N1": -1.33, "N2": -1.35, "N3": -1.26, "N4": 0.88, "H1": 0.12, "H2": 0.07, "H3": 0.09, "H4": 0.1, "H5": 0.64, "H6": 0.53, "H7": 0.63, "H8": 0.06, "H9": 0.06, "H10": 0.1, "H11": 0.04}, "mean_basin_volumes_Å3": {"Zn": 9.1, "C": 10.0, "O": 15.6, "N": 11.9, "H": 5.1}}, "ground_state": {"method": "r²SCAN+rVV10", "program": "our DFT code", "energy_above_hull_meV_per_atom": 301, "magnetic_order": "none"}, "notes_on_the_results": {"notes": ["The remaining notes are on the crystal's structure and ground state.", "Its volume ends 5% smaller than in the measured structure from which it began. The calculation leaves out thermal and zero-point expansion."]}, "run_times": {"this_property": ["Our DFT code, r²SCAN+rVV10 single point with Bader charges (63 atoms, 72 k-points): 40 s on 16 vCPUs (AMD EPYC)."]}}